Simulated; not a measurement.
{"material": "amorphous SiO₂/largely crystalline HfO₂ with an oxide layer of 50% Cs and 50% Gd", "family": "dipole layers between amorphous silica and largely crystalline hafnia", "design": {"dopant": "Gd", "codopant": "Cs", "share": 50}, "added_cations_1e14_per_cm2": {"Cs": 3.63, "Gd": 3.63}, "method": "Learned potentials made this structure. NEP89 quenched the two films, and PET-MAD relaxed them, and then, with every mass set to 25 u, melted the middle of the stack at 5000 K, held it at 3200 K for 4.5 ps, cooled it to 1400 K in 9 ps and then to 100 K, and relaxed it. r²SCAN in VASP at 420 eV (PAW, Γ point, dipole correction) then relaxed it for up to 12 steps, towards 0.12 eV/Å. Atoms tagged 0 stayed where the potentials put them, and those tagged 2 moved as one body. A threshold shift is the vacuum step of a blank, which is the same stack with a layer of HfO₂, less this stack's. The learned potential is poor for open 4f shells, so it melted Y in place of Gd, and only the DFT relaxation tells the two apart. There Gd is trivalent, with its 4f electrons held in the core, so their levels are left out of the gap. Our DFT code has no PAW file of Eu, Gd or Yb with 4f in the core, so VASP calculated these cells. The undoped ones are our DFT code's.", "check_against_measurements": "This method missed its check: for six elements, differences between mean shifts were 0.32 V off, where 0.25 was allowed and predicting no change gives 0.44. That supports a large change's direction, and not its size. The other quantities are unchecked. No measured shift was compared for Cs. Measured with Gd alone, in other stacks: about −0.35 V from a cap of unknown dose, though +0.11 V without the gate's silicon overlayer (Caraveo-Frescas et al., Applied Physics Letters, 2012).", "limits": "There is no silicon channel, gate metal or fixed charge, and the layer was put at the interface by hand. The potentials have no explicit long-range electrostatics. PET-MAD's energies favour large dipoles more than r²SCAN's do, so it probably exaggerates differences between layers. The slab's free faces can set its gap. The melt's height is fixed by an assumed volume for each oxide, which the added thickness mostly repeats.", "note": "This is one small glass. Its step scatters from glass to glass by 0.6 to 1.2 V, depending on the layer, so only the mean of many is a prediction. A state's shares are of its weight inside VASP's PAW spheres, and another division would give other shares.", "zero_of_the_shifts": "The blank only adds HfO₂ to HfO₂, which should shift nothing, yet its vacuum step lies 0.26 ± 0.05 V from that of the stack with no layer, for an unknown cause. So the zero of these shifts is unsure by about that much, and those from the blank were mostly more negative than the measured ones.", "threshold_shift_of_all_cells_V": {"mean": -1.103, "standard_error": 0.09, "cells": 126, "mean_from_the_stack_with_no_layer": -0.842}, "r2SCAN": {"vacuum_step_hafnia_less_silica_eV": 1.186, "slab_gap_eV": 3.066, "highest_filled_state_shares": {"O": 0.9, "Si": 0.0, "Hf": 0.01, "Cs": 0.0, "Gd": 0.08}, "lowest_empty_state_shares": {"O": 0.59, "Si": 0.39, "Hf": 0.0, "Cs": 0.02, "Gd": 0.0}, "threshold_shift_V": -2.202, "largest_force_left_eV_per_angstrom": 0.147, "dopants": {"Cs": {"effective_coordination_number": 6.29, "oxygen_bond_angstrom": 3.165, "share_of_its_oxygens_on_Si": 0.69, "share_of_its_oxygens_on_Hf": 0.28}, "Gd": {"effective_coordination_number": 5.19, "oxygen_bond_angstrom": 2.284, "share_of_its_oxygens_on_Si": 0.2, "share_of_its_oxygens_on_Hf": 0.75}}, "Si_O_Si_bridges": 46, "oxygens_on_one_Si": 4, "O_O_bonds": 0}, "structure_from_the_learned_potentials": {"cell_angstrom": [10.5, 10.5, 30.0], "elements": "O Si O O O Si Si Si Si O O Si O O O O Si O O O O O O Si O Si O O O O O Si O O O O Si O O Si O O Si O Si Si O O O Si Si Si Si O Si Si O Si O O O Si Si O O O O O O O O O O Hf O O O Hf Hf Hf O O O Hf O O O O Hf Hf Hf Hf O Hf Hf O O O O O Hf Hf O O O Hf Hf Hf O O O O O O O Hf O O O O O O O Hf O O Hf Hf Hf O O Hf O O O O Hf O O O O O O Hf Cs O Cs O O O Gd Cs Gd Gd O O O O Gd Cs", "tags": "1001110111111100000110001101011101111010101110000101000111010000011100012222111221212111111121221122212122212222111211122112121221112211221122121111111111111111", "positions_angstrom": [[4.539, 9.822, 12.038], [4.524, 10.298, 5.872], [1.972, 4.996, 6.418], [3.207, 10.462, 9.849], [2.376, 5.353, 10.827], [4.034, 3.0, 12.079], [3.104, 3.962, 6.988], [10.226, 6.442, 12.283], [5.873, 9.383, 11.219], [0.928, 8.625, 10.233], [7.609, 5.859, 15.532], [0.625, 9.067, 11.777], [3.294, 1.589, 11.924], [7.345, 3.628, 10.806], [4.598, 0.019, 7.51], [3.506, 0.895, 5.209], [0.924, 6.164, 6.883], [7.426, 4.479, 6.265], [9.435, 8.549, 8.582], [8.897, 6.269, 13.189], [7.088, 10.364, 11.605], [1.912, 10.171, 6.814], [0.801, 6.593, 8.452], [9.848, 1.529, 6.216], [0.509, 7.787, 12.743], [8.483, 5.183, 14.372], [3.828, 8.836, 5.648], [9.098, 1.684, 12.138], [4.62, 3.964, 6.321], [2.986, 3.874, 12.929], [4.668, 6.273, 10.136], [10.466, 7.574, 9.455], [3.237, 8.404, 8.166], [5.529, 2.843, 12.705], [6.027, 5.378, 12.252], [3.048, 6.486, 13.299], [3.212, 0.061, 11.474], [7.57, 10.186, 7.465], [7.797, 3.945, 13.487], [2.565, 8.672, 6.692], [9.637, 9.682, 11.893], [9.697, 3.078, 6.623], [6.708, 3.893, 12.305], [6.261, 7.893, 11.695], [6.002, 6.452, 11.042], [2.15, 1.126, 6.092], [9.974, 0.565, 7.529], [9.91, 5.659, 6.499], [6.497, 2.114, 6.852], [3.678, 4.999, 9.956], [7.138, 0.727, 6.282], [8.64, 0.378, 11.386], [8.919, 4.444, 6.971], [8.658, 4.427, 8.589], [4.135, 9.626, 8.795], [7.316, 4.578, 9.483], [5.481, 9.266, 9.637], [2.344, 5.358, 12.515], [6.092, 4.233, 8.467], [1.852, 10.036, 12.165], [2.488, 2.455, 6.988], [8.942, 10.105, 8.347], [6.124, 3.7, 6.924], [1.508, 7.546, 6.209], [8.492, 1.073, 5.437], [7.201, 6.1, 10.0], [8.794, 0.399, 9.75], [9.866, 6.637, 10.673], [3.309, 4.565, 8.453], [6.03, 0.002, 5.336], [0.724, 1.404, 5.359], [4.3, 3.643, 10.611], [3.591, 2.778, 22.973], [5.341, 3.894, 23.255], [0.095, 5.304, 22.773], [5.335, 5.265, 24.723], [1.914, 9.398, 21.005], [8.7, 8.116, 19.44], [7.036, 5.475, 20.619], [7.094, 1.311, 24.364], [7.092, 0.055, 22.782], [8.789, 6.718, 20.929], [1.84, 0.015, 24.736], [7.51, 1.299, 16.919], [7.089, 8.028, 22.965], [7.806, 1.268, 14.988], [7.296, 1.573, 19.095], [8.567, 10.057, 17.179], [5.361, 8.113, 19.615], [3.589, 0.338, 20.651], [2.101, 8.316, 19.098], [10.47, 5.557, 20.526], [3.58, 5.305, 22.773], [7.088, 0.296, 20.693], [8.845, 3.893, 23.257], [8.838, 5.268, 24.724], [8.834, 4.129, 21.102], [6.976, 6.886, 19.02], [8.847, 0.016, 24.734], [5.342, 0.016, 24.737], [5.339, 9.146, 23.264], [3.541, 5.524, 20.535], [3.588, 0.054, 22.78], [5.662, 1.997, 17.029], [0.094, 2.778, 22.975], [3.585, 6.556, 24.358], [1.842, 3.896, 23.261], [0.125, 0.159, 20.697], [0.093, 0.056, 22.776], [0.088, 8.03, 22.968], [5.345, 2.458, 24.784], [1.834, 7.709, 24.788], [0.466, 1.06, 15.381], [5.298, 6.675, 20.986], [1.801, 1.454, 21.054], [3.593, 1.309, 24.364], [8.84, 2.758, 17.312], [9.672, 4.416, 15.143], [7.424, 4.259, 18.981], [1.844, 2.458, 24.791], [5.34, 7.706, 24.786], [1.821, 4.198, 21.134], [3.746, 6.951, 18.95], [7.087, 6.559, 24.353], [3.304, 1.597, 19.005], [7.084, 5.304, 22.769], [1.822, 2.845, 19.585], [8.84, 9.146, 23.26], [0.094, 1.307, 24.364], [0.026, 9.178, 19.256], [3.384, 4.179, 19.053], [8.928, 2.755, 19.485], [7.096, 2.779, 22.97], [8.835, 7.708, 24.785], [1.66, 6.636, 20.338], [5.326, 9.396, 21.204], [1.838, 9.146, 23.261], [3.587, 8.029, 22.974], [8.941, 1.372, 20.96], [5.358, 4.2, 20.981], [1.838, 5.266, 24.735], [8.843, 2.459, 24.791], [8.82, 9.382, 21.132], [0.088, 6.56, 24.358], [7.819, 8.81, 14.552], [3.804, 9.464, 19.15], [3.54, 0.519, 15.658], [9.776, 6.536, 18.601], [0.681, 5.177, 12.6], [5.332, 1.372, 20.75], [5.266, 2.774, 19.026], [4.221, 5.793, 15.858], [9.544, 2.212, 14.356], [0.166, 10.476, 17.196], [0.218, 1.457, 19.007], [6.999, 9.363, 19.273], [0.088, 4.059, 19.107], [1.738, 8.932, 17.292], [8.782, 5.035, 17.302], [0.459, 2.925, 10.095]]}, "structure_after_r2SCAN": {"cell_angstrom": [10.5, 10.5, 30.0], "elements": "O Si O O O Si Si Si Si O O Si O O O O Si O O O O O O Si O Si O O O O O Si O O O O Si O O Si O O Si O Si Si O O O Si Si Si Si O Si Si O Si O O O Si Si O O O O O O O O O O Hf O O O Hf Hf Hf O O O Hf O O O O Hf Hf Hf Hf O Hf Hf O O O O O Hf Hf O O O Hf Hf Hf O O O O O O O Hf O O O O O O O Hf O O Hf Hf Hf O O Hf O O O O Hf O O O O O O Hf Cs O Cs O O O Gd Cs Gd Gd O O O O Gd Cs", "tags": "1001110111111100000110001101011101111010101110000101000111010000011100012222111221212111111121221122212122212222111211122112121221112211221122121111111111111111", "positions_angstrom": [[4.51, 9.836, 12.016], [4.524, 10.298, 5.872], [1.972, 4.996, 6.418], [3.191, 10.457, 9.841], [2.314, 5.35, 10.784], [3.96, 2.978, 12.076], [3.104, 3.962, 6.988], [10.163, 6.404, 12.272], [5.834, 9.355, 11.214], [0.928, 8.578, 10.26], [7.402, 5.721, 15.372], [0.591, 9.026, 11.802], [3.17, 1.593, 11.904], [7.303, 3.561, 10.767], [4.598, 0.019, 7.51], [3.506, 0.895, 5.209], [0.924, 6.164, 6.883], [7.426, 4.479, 6.265], [9.435, 8.549, 8.582], [8.813, 6.155, 13.113], [7.067, 10.305, 11.568], [1.912, 10.171, 6.814], [0.801, 6.593, 8.452], [9.848, 1.529, 6.216], [0.421, 7.75, 12.765], [8.39, 5.073, 14.302], [3.828, 8.836, 5.648], [9.036, 1.658, 12.133], [4.62, 3.964, 6.321], [2.963, 3.92, 12.917], [4.635, 6.247, 10.12], [10.454, 7.56, 9.462], [3.237, 8.404, 8.166], [5.462, 2.752, 12.639], [5.968, 5.289, 12.213], [3.0, 6.57, 13.182], [3.166, 0.055, 11.474], [7.57, 10.186, 7.465], [7.742, 3.822, 13.418], [2.565, 8.672, 6.692], [9.609, 9.648, 11.841], [9.697, 3.078, 6.623], [6.642, 3.797, 12.263], [6.175, 7.851, 11.685], [5.955, 6.401, 11.048], [2.15, 1.126, 6.092], [9.974, 0.565, 7.529], [9.91, 5.659, 6.499], [6.497, 2.114, 6.852], [3.637, 4.984, 9.957], [7.138, 0.727, 6.282], [8.605, 0.346, 11.384], [8.919, 4.444, 6.971], [8.658, 4.427, 8.589], [4.135, 9.626, 8.795], [7.313, 4.556, 9.488], [5.469, 9.243, 9.624], [2.305, 5.392, 12.467], [6.092, 4.233, 8.467], [1.831, 9.982, 12.175], [2.488, 2.455, 6.988], [8.942, 10.105, 8.347], [6.124, 3.7, 6.924], [1.508, 7.546, 6.209], [8.492, 1.073, 5.437], [7.178, 6.071, 10.02], [8.772, 0.399, 9.741], [9.826, 6.615, 10.653], [3.309, 4.565, 8.453], [6.03, 0.002, 5.336], [0.724, 1.404, 5.359], [4.22, 3.612, 10.6], [3.074, 2.371, 22.736], [4.824, 3.488, 23.017], [-0.423, 4.898, 22.535], [4.817, 4.858, 24.486], [1.402, 8.998, 20.793], [8.2, 7.702, 19.306], [6.525, 5.045, 20.412], [6.577, 0.904, 24.127], [6.575, -0.352, 22.545], [8.272, 6.287, 20.751], [1.323, -0.392, 24.499], [7.041, 0.933, 16.668], [6.571, 7.622, 22.728], [7.462, 0.941, 14.755], [6.83, 1.136, 18.827], [8.081, 9.7, 16.939], [4.861, 7.69, 19.413], [3.07, -0.086, 20.427], [1.568, 7.846, 18.976], [9.972, 5.133, 20.358], [3.062, 4.898, 22.536], [6.577, -0.121, 20.458], [8.328, 3.486, 23.02], [8.321, 4.861, 24.487], [8.331, 3.708, 20.869], [6.516, 6.45, 18.809], [8.329, -0.391, 24.497], [4.824, -0.391, 24.5], [4.822, 8.739, 23.027], [3.047, 5.082, 20.335], [3.071, -0.353, 22.543], [5.167, 1.512, 16.752], [-0.424, 2.371, 22.738], [3.068, 6.15, 24.121], [1.325, 3.489, 23.024], [-0.393, -0.22, 20.497], [-0.424, -0.351, 22.539], [-0.43, 7.623, 22.731], [4.828, 2.051, 24.546], [1.317, 7.302, 24.55], [0.184, 0.686, 15.297], [4.814, 6.25, 20.756], [1.287, 1.04, 20.817], [3.076, 0.902, 24.127], [8.379, 2.399, 17.002], [9.552, 4.323, 15.12], [6.914, 3.821, 18.775], [1.327, 2.051, 24.554], [4.822, 7.299, 24.549], [1.305, 3.768, 20.902], [3.234, 6.514, 18.783], [6.569, 6.152, 24.116], [2.763, 1.159, 18.772], [6.567, 4.897, 22.531], [1.297, 2.428, 19.358], [8.322, 8.739, 23.023], [-0.424, 0.9, 24.127], [-0.483, 8.782, 19.092], [2.838, 3.77, 18.819], [8.42, 2.344, 19.263], [6.578, 2.372, 22.733], [8.318, 7.301, 24.548], [1.173, 6.208, 20.201], [4.819, 8.983, 20.967], [1.32, 8.739, 23.024], [3.07, 7.622, 22.737], [8.419, 0.971, 20.734], [4.834, 3.785, 20.744], [1.321, 4.859, 24.497], [8.326, 2.052, 24.554], [8.295, 8.986, 20.917], [-0.43, 6.153, 24.12], [7.307, 8.518, 14.468], [3.276, 9.012, 18.945], [3.104, -0.235, 15.685], [9.381, 6.191, 18.5], [0.653, 5.163, 12.575], [4.823, 0.935, 20.477], [4.754, 2.351, 18.77], [3.137, 5.482, 16.028], [9.269, 2.016, 14.491], [-0.283, 9.994, 17.034], [-0.317, 1.063, 18.8], [6.497, 8.932, 19.053], [-0.437, 3.669, 18.885], [1.201, 8.297, 17.121], [8.347, 4.743, 17.211], [0.433, 2.888, 10.269]]}, "run_times": ["melt and quench of 2 cells with the learned potential PET-MAD, 64 runs (160 atoms): 2,176 to 5,678 s each on 4 vCPUs (AMD EPYC, Intel Xeon).", "r²SCAN relaxation in VASP, 126 runs (160 atoms): 1,190 to 7,216 s each on 16 vCPUs (AMD EPYC, Intel Xeon).", "HSE06 single point in VASP, 4 runs (160 atoms): 1,273 to 1,780 s each on 16 vCPUs (AMD EPYC, Intel Xeon)."]}